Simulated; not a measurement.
{"formula": "C11H21N2O5P", "space_group": "P2_1", "property": "orbital make-up of the electronic states", "method": {"name": "r²SCAN+rVV10, with Löwdin's projections of the states", "program": "our DFT code", "known_error": "In our tests on 61 crystals, our DFT code and VASP agreed within 0.05 eV on a centre and 1 point on a share nine times in ten, but another choice of orbitals often changes a share by 10 to 60% of itself, and typically moves a centre by 0.1 eV, or by 0.3 for an early metal's d and 0.7 for a metal's p."}, "notes": ["Our DFT code projects the states on free atoms' orbitals, made orthogonal by Löwdin's method, and our own script averages over energy, so counts and shares are approximate.", "A shell's centre is the mean energy of the middle 80% of its filled states, over all its element's atoms, and its marks are the means around their 10% and 90% points. Its count includes its share of the bonds, so a formally empty shell has one too.", "What a shell has below the lowest energy that is counted, as in the 2s bands of N, O and F, is left out, so its count can be short.", "Energies are from the valence-band top, and states are counted down to −12 eV. A shell may have gaps between its marks, so its centre is a mean and needn't be a level. Weight in a distant band can pull a mark far out, and the centre too.", "The shares of the highest filled and the lowest empty state are means over any states that are degenerate with them. Those within 0.3 eV can differ, since a flatter band nearby can outweigh that state.", "The rest of the states lies in shells that aren't named, such as most elements' outer s, or in no orbital, as between the atoms.", "The remaining notes are on the crystal's structure and ground state.", "In a crystal of molecules, the gap in r²SCAN+rVV10 was typically 35 to 45% narrower than by G₀W₀ in our tests."], "structure": {"cell": {"a": 7.011, "b": 10.585, "c": 9.097, "beta": 97.5}, "sites": [["C", "2a", 0.017, 0, 0.0265], ["C", "2a", 0.0585, 0.119, 0.1156], ["C", "2a", 0.1256, 0.8059, 0.6329], ["C", "2a", 0.1747, 0.4911, 0.0657], ["C", "2a", 0.2359, 0.6948, 0.4147], ["C", "2a", 0.2527, 0.2535, 0.7883], ["C", "2a", 0.2854, 0.7283, 0.5786], ["C", "2a", 0.2887, 0.1164, 0.7552], ["C", "2a", 0.3151, 0.6083, 0.6711], ["C", "2a", 0.4449, 0.8263, 0.0944], ["C", "2a", 0.4702, 0.8063, 0.6042], ["H", "2a", 0.044, 0.6932, 0.9249], ["H", "2a", 0.095, 0.8902, 0.5653], ["H", "2a", 0.1077, 0.6355, 0.3957], ["H", "2a", 0.1633, 0.8322, 0.7495], ["H", "2a", 0.1482, 0.2956, 0.7035], ["H", "2a", 0.2043, 0.1528, 0.1046], ["H", "2a", 0.1879, 0.4041, 0.1302], ["H", "2a", 0.1968, 0.5723, 0.1404], ["H", "2a", 0.1566, 0.063, 0.7606], ["H", "2a", 0.2108, 0.7806, 0.3485], ["H", "2a", 0.2029, 0.2655, 0.8961], ["H", "2a", 0.2901, 0.4956, -0.0045], ["H", "2a", 0.3128, 0.9587, 0.2109], ["H", "2a", 0.3551, 0.6431, 0.3769], ["H", "2a", 0.3277, 0.1048, 0.6438], ["H", "2a", 0.3616, 0.6306, 0.7875], ["H", "2a", 0.4, 0.076, 0.8366], ["H", "2a", 0.4192, 0.546, 0.6296], ["H", "2a", 0.4504, 0.895, 0.543], ["H", "2a", 0.4114, 0.2551, 0.4351], ["H", "2a", 0.5086, 0.8271, 0.7221], ["P", "2a", 0.0576, 0.0991, 0.3126], ["O", "2a", 0.0558, 0.2354, 0.3819], ["O", "2a", 0.1373, 0.5341, 0.6615], ["O", "2a", 0.2255, 0.0244, 0.3777], ["O", "2a", 0.4494, 0.7568, 0.9884], ["O", "2a", 0.4222, 0.3309, 0.7849], ["N", "2a", 0.1353, 0.9081, 0.0197], ["N", "2a", 0.3084, 0.9161, 0.1092]], "relaxed_in": "r²SCAN+rVV10", "starting_structure": "a measured one from the Crystallography Open Database"}, "values": {"filled_shells": {"C 2p": {"electrons_per_atom": 2.9, "centre_eV": -4.72, "lower_mark_eV": -8.0, "upper_mark_eV": -2.0}, "H 1s": {"electrons_per_atom": 0.7, "centre_eV": -4.89, "lower_mark_eV": -9.7, "upper_mark_eV": -2.2}, "P 3p": {"electrons_per_atom": 1.2, "centre_eV": -5.93, "lower_mark_eV": -8.1, "upper_mark_eV": -2.7}, "O 2p": {"electrons_per_atom": 4.6, "centre_eV": -3.71, "lower_mark_eV": -7.7, "upper_mark_eV": -1.3}, "N 2p": {"electrons_per_atom": 3.5, "centre_eV": -4.72, "lower_mark_eV": -9.4, "upper_mark_eV": -0.2}}, "shares_within_0.3_eV_of_the_valence_band_top_percent": {"N 2p": 52, "C 2p": 24, "O 2p": 15, "H 1s": 5, "the rest": 4}, "shares_within_0.3_eV_of_the_conduction_band_bottom_percent": {"C 2p": 46, "N 2p": 29, "H 1s": 9, "O 2p": 7, "P 3p": 2, "the rest": 7}, "shares_of_the_highest_filled_state_percent": {"N 2p": 50, "C 2p": 24, "O 2p": 17, "H 1s": 4, "P 3p": 1, "the rest": 4}, "shares_of_the_lowest_empty_state_percent": {"C 2p": 46, "N 2p": 28, "H 1s": 9, "O 2p": 7, "P 3p": 2, "the rest": 7}}, "ground_state": {"method": "r²SCAN+rVV10", "program": "our DFT code", "energy_above_hull_meV_per_atom": 195, "magnetic_order": "none"}, "notes_on_the_results": {"notes": ["The remaining notes are on the crystal's structure and ground state.", "Its volume ends 9% smaller than in the measured structure from which it began. The calculation leaves out thermal and zero-point expansion."]}, "run_times": {"this_property": ["Our DFT code, r²SCAN+rVV10 single point with density of states (80 atoms, 36 k-points, 288-point k-mesh for the density of states): 3.5 min on 16 vCPUs (AMD EPYC)."]}}